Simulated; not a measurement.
{"property": "hyperfine couplings of a paramagnetic defect, as ESR and ENDOR would see them", "host": "monoclinic HfO₂", "formula": "HfO2", "defect": "a vacancy of O next to a vacancy of O", "symbol": "v_O–v_O", "charge": -1, "spin_S": "1/2", "lies_on": "site 1 of O's 2 kinds (4 Hf at a mean 2.20 Å in the crystal) and site 1 of O's 2 kinds (4 Hf at a mean 2.20 Å in the crystal)", "method": "Every coupling is calculated by DFT, and not measured, in the plane-wave PAW program VASP 6.6.1 (a patched build), with the tensors as in Szász, Hornos, Marsman and Gali (Phys. Rev. B 88, 075202). Each is under its method's name: the screened hybrid HSE06; DD-PBE0, an unscreened hybrid with a share of 1/ε∞ = 0.22 of exact exchange (with ε∞ from r²SCAN in our DFT code); the meta-GGA r²SCAN; or the GGA PBEsol. With less exact exchange a trapped carrier tends to spread further. The cell has 144 sites, on r²SCAN's lattice from our DFT code, with the Γ point alone, a cutoff of 400 eV and the PAW files Hf_sv and O. The starting structure and the spin came from an earlier search over sites, shapes and spins, in r²SCAN and HSE06 in our DFT code. HSE06 relaxed it at that spin, aiming at forces under 0.05 eV/Å. Each method was then made self-consistent at that one structure and spin, from HSE06's orbitals. The contact term includes VASP's perturbative term for the core's polarisation at O, which VASP finds with a GGA's potential in every method. It leaves out the frozen core's polarisation at Hf. No quadrupole coupling is given for Hf, as the field gradient there depends too much on the PAW file or on spin–orbit coupling. The calculation is scalar-relativistic, with no spin–orbit coupling, and so has no g shift and no orbital term. It has no vibrations either. Nuclear spins, moments and abundances are from EasySpin's table, after Stone (IAEA INDC(NDS)-0658 and 0650).", "lab_check": "Couplings of a host's own d metal, or of a guest like it, with spin in its d shell are hardly checked, and may be as poor as those of other transition metals. For transition-metal guests' own nuclei, the method missed its check against 28 measured couplings: HSE06's median error in a coupling's size was 39%, with 8 within 30%. DD-PBE0's was 39%, r²SCAN's 51% and PBEsol's 48%. Even the 16 d³ and d⁵ ions of V to Fe, which have little orbital moment, were all too small in size in HSE06, by 30 to 57%. The 5 d⁷ and d⁸ ions of Co, Ni and Cu, whose orbital term is left out, were all too large, by 15 to 216%. For nuclei other than transition-metal guests' own, the method passed its check against 73 measured couplings of 45 centres: HSE06's median error in a coupling's size was 7%, with 65 within 30%. DD-PBE0's was 7%, r²SCAN's 10% and PBEsol's 19%. HSE06's median error in 16 measured quadrupole couplings' sizes was 8%, and 58 of 71 centres had the point group of their source's model. Signs weren't checked, and many of the measured values were read from abstracts or from others' tables. Another 8 measured centres have no finished calculation.", "known_error": "In tests in HSE06 on a few centres, the largest coupling of the atom with the most spin changed by up to 7% in a cell twice as large (5 centres, in SiC, AlN, Si₃N₄ and HfO₂), by up to 3% with a higher cutoff and finer grids (9 centres), and by under 1% when relaxed further (10). In the first two of those tests, weaker couplings changed by up to 11% and 6%. All of those were at the Γ point. For five more centres in smaller cells of InGaZnO₄, In₂O₃ and ZnO, three of them at a mean-value point, the higher cutoff and finer grids changed none by over 4%. In narrower gaps the spin reaches further, and the errors are larger: for Se⁺ in Si, in PBEsol, 512 sites on a mesh changed the nearest Si's coupling by about 20%, and a weaker one by over a factor of two. Each PAW file was tested on a few small radicals or free ions, against all-electron X2C in PySCF in the same functional, with the coupling's operator by our own code. Each isotope below has VASP's error in a for the worst test with s-like spin, and for the worst with pure p or d spin, whose a comes from polarisation alone, where there was such a test. Those errors are percentages of the all-electron HSE06 value, and a positive one lies on the side away from zero. With p or d spin, much of r²SCAN's and PBEsol's difference from HSE06 in a is this error in the core's treatment, so b and the atoms' spins compare the functionals more fairly. The field gradients weren't tested in that way. Quadrupole couplings of B, Zn, Ga, Ge and In may be somewhat off. Searching 61 defects again, with three times the random moves, found a lower state at 7 of their 183 stable charges (4%).", "definitions": "Couplings are for H = S·A·I, with the state's whole spin S, and include the sign of the isotope's magnetic moment. The isotropic part a is the contact term. The axial part b is half of the dipolar principal value of largest size, so an axial tensor has a + 2b along its axis and a − b across it. At g = 2, 28.0 MHz splits a line by 1 mT. Vzz is the electric field gradient's principal value of largest size, and η is |Vxx − Vyy|/|Vzz|. In the methods other than HSE06, b and Vzz are from the principal values whose axes lie nearest to HSE06's. An atom's spin is the net spin, in electrons, of all the space that is nearer to it than to any other atom, so a vacancy's is shared among its neighbours. The parts by angular momentum are those within its PAW sphere, which misses much of a diffuse orbital and can take in some of a neighbour's. Places are in Å from the defect's middle. They and the axes are in the Cartesian frame of the primitive cell below. A small v is a vacancy.", "notes": ["Spin lies in the d shell of Hf. Except in high-spin d⁵ and octahedral d³, the missing orbital term can change its couplings by up to a factor of three, or even their sign."], "structure_in_HSE06": {"in_words": "A 4-fold site of O is empty. A 4-fold site of O is empty. The two empty sites are 2.57 Å apart.", "atoms_as_element_x_y_z_spin": ["Hf 0.84 0.18 1.42 0.28", "Hf -0.84 -0.18 -1.42 0.28", "Hf -1.32 -2.31 1.07 0.06", "Hf 1.32 2.31 -1.07 0.06", "Hf -1.34 2.80 1.09 0.02", "Hf 1.34 -2.80 -1.09 0.02", "O -2.03 -1.74 -0.82 0.02", "O 2.03 1.74 0.82 0.02", "O -0.68 1.33 2.45 0.02", "O 0.68 -1.33 -2.45 0.02", "O 0.19 1.34 -2.68 0.01", "O -0.19 -1.34 2.68 0.01", "O -0.23 -3.90 -0.12 0.00", "O 0.23 3.90 0.12 0.00", "O 2.61 -0.88 1.78 0.01", "O -2.61 0.88 -1.78 0.01", "O -2.07 3.45 -0.80 0.00", "O 2.07 -3.46 0.80 0.00"]}, "spin_on_all_atoms_by_element": {"HSE06": {"Hf": 0.75, "O": 0.25}, "DD-PBE0": {"Hf": 0.74, "O": 0.26}, "r²SCAN": {"Hf": 0.75, "O": 0.25}, "PBEsol": {"Hf": 0.73, "O": 0.27}}, "isotopes": {"¹⁷⁷Hf": {"I": "7/2", "γ/2π_MHz/T": 1.728, "Q_barn": 3.37, "natural_abundance_percent": 18.6, "tests_on_radicals": {"with pure d spin": "none", "with s-like spin": {"all_electron_a_in_HSE06_MHz": 511, "VASP's_error_percent": {"HSE06": 10, "r²SCAN": 10, "PBEsol": 12}}, "VASP's_error_in_b_in_HSE06_percent": -7}}, "¹⁷O": {"I": "5/2", "γ/2π_MHz/T": -5.774, "Q_barn": -0.0256, "natural_abundance_percent": 0.038, "tests_on_radicals": {"with s-like spin": {"all_electron_a_in_HSE06_MHz": -275, "VASP's_error_percent": {"HSE06": 3, "r²SCAN": 15, "PBEsol": 6}}, "with pure p spin": {"all_electron_a_in_HSE06_MHz": -58.8, "VASP's_error_percent": {"HSE06": 5, "r²SCAN": 69, "PBEsol": 19}}, "VASP's_error_in_b_in_HSE06_percent": 2}}}, "about_the_shells": "No symmetry was imposed on the runs. The approximate point group has those of the crystal's operations that keep the nearby atoms within 0.07 Å (0.2 Å in a flexible network, if its bonds match), and the main spins and their couplings within 15%, in HSE06 or on a mesh if one was run. Spins and tensors are averaged over it, since the supercell and its k-point often have less symmetry than the defect. Where they split like nuclei by more than that, the group found is too low. A shell is the nuclei of one element that lie about as far from the defect's middle and whose principal values match within about 5% of the largest, by symmetry or by chance. Its values are their mean, and its place, neighbours and axis are those of one of them. Only the defect's own atoms, those with the most spin and the most strongly coupled are given, and none that lies nearly as close to the defect's image in the next cell. The values are for one frozen structure, whose spin can be gathered on fewer atoms than ESR finds. A real centre that hops or tunnels between like distortions shows their average, and one on another of the host's sites may differ.", "approximate_point_group": "Ci", "shells": [{"nucleus": "¹⁷⁷Hf", "count": 2, "role": "the one with the most spin in HSE06", "place_Å": "0.84 0.18 1.42", "neighbours": "5 O at 2.05 to 2.25 Å", "spin_on_each_atom": {"HSE06": 0.276, "DD-PBE0": 0.273, "r²SCAN": 0.269, "PBEsol": 0.245}, "spin_in_its_sphere_in_HSE06": {"s": 0.002, "p": 0.005, "d": 0.154}, "isotropic_a_MHz": {"HSE06": 14.0, "DD-PBE0": 13.1, "r²SCAN": 15.9}, "axial_b_MHz": {"HSE06": -6.46, "DD-PBE0": -6.53, "r²SCAN": -5.82, "PBEsol": -6.17}, "principal_values_in_HSE06_MHz": [23.9, 16.9, 1.02], "axis_of_b_in_HSE06": "-0.06 0.96 -0.28"}, {"nucleus": "¹⁷⁷Hf", "count": 2, "place_Å": "1.32 2.31 -1.07", "from_the_nearest_atom_with_the_most_spin_Å": 3.32, "neighbours": "6 O at 2.04 to 2.26 Å", "spin_on_each_atom": {"HSE06": 0.061, "DD-PBE0": 0.062, "r²SCAN": 0.064, "PBEsol": 0.072}, "spin_in_its_sphere_in_HSE06": {"p": 0.001, "d": 0.043}, "isotropic_a_MHz": {"HSE06": -13.1, "DD-PBE0": -12.2, "r²SCAN": -14.2, "PBEsol": -8.51}, "axial_b_MHz": {"HSE06": 2.88, "DD-PBE0": 2.95, "r²SCAN": 2.87, "PBEsol": 3.12}, "principal_values_in_HSE06_MHz": [-17.4, -14.5, -7.33], "axis_of_b_in_HSE06": "0.14 0.96 -0.23"}, {"nucleus": "¹⁷O", "count": 2, "place_Å": "2.57 0.91 -1.86", "from_the_nearest_atom_with_the_most_spin_Å": 3.6, "neighbours": "3 Hf at 2.03 to 2.11 Å", "spin_on_each_atom": {"HSE06": 0.033, "DD-PBE0": 0.033, "r²SCAN": 0.033, "PBEsol": 0.031}, "spin_in_its_sphere_in_HSE06": {"s": 0.001, "p": 0.007}, "isotropic_a_MHz": {"HSE06": -5.31, "DD-PBE0": -5.24, "r²SCAN": -6.57, "PBEsol": -3.43}, "core's_part_of_a_in_HSE06_MHz": 1.25, "axial_b_MHz": {"HSE06": -1.87, "DD-PBE0": -1.88, "r²SCAN": -2.12, "PBEsol": -1.7}, "principal_values_in_HSE06_MHz": [-9.04, -3.51, -3.38], "axis_of_b_in_HSE06": "0.58 0.57 -0.58", "quadrupole_coupling_eQVzz/h_MHz": {"HSE06": 0.84, "DD-PBE0": 0.8, "r²SCAN": 0.65, "PBEsol": 0.55}, "η_in_HSE06": 0.6}, {"nucleus": "¹⁷⁷Hf", "count": 2, "place_Å": "1.34 -2.80 -1.09", "from_the_nearest_atom_with_the_most_spin_Å": 3.42, "neighbours": "6 O at 2.05 to 2.26 Å", "spin_on_each_atom": {"HSE06": 0.018, "DD-PBE0": 0.019, "r²SCAN": 0.017, "PBEsol": 0.02}, "spin_in_its_sphere_in_HSE06": {"p": 0.001, "d": 0.009}, "isotropic_a_MHz": {"HSE06": 4.16, "DD-PBE0": 4.43, "r²SCAN": 3.91, "PBEsol": 5.91}, "axial_b_MHz": {"HSE06": 1.27, "DD-PBE0": 1.31, "r²SCAN": 1.11, "PBEsol": 1.47}, "principal_values_in_HSE06_MHz": [6.7, 3.15, 2.63], "axis_of_b_in_HSE06": "-0.18 0.67 0.72"}, {"nucleus": "¹⁷⁷Hf", "count": 2, "place_Å": "0.46 -2.81 4.12", "from_the_nearest_atom_with_the_most_spin_Å": 4.05, "neighbours": "7 O at 2.04 to 2.24 Å", "spin_on_each_atom": {"HSE06": 0.002, "DD-PBE0": 0.002, "r²SCAN": 0.002, "PBEsol": 0.003}, "spin_in_its_sphere_in_HSE06": {"d": 0.001}, "isotropic_a_MHz": {"HSE06": 4.58, "DD-PBE0": 4.65, "r²SCAN": 4.63, "PBEsol": 5.33}, "axial_b_MHz": {"HSE06": -0.1, "DD-PBE0": -0.1, "r²SCAN": -0.11, "PBEsol": -0.1}, "principal_values_in_HSE06_MHz": [4.77, 4.6, 4.38]}, {"nucleus": "¹⁷O", "count": 2, "place_Å": "3.06 -1.72 -0.82", "from_the_nearest_atom_with_the_most_spin_Å": 3.69, "neighbours": "3 Hf at 2.04 to 2.13 Å", "spin_on_each_atom": {"HSE06": 0.016, "DD-PBE0": 0.016, "r²SCAN": 0.015, "PBEsol": 0.014}, "spin_in_its_sphere_in_HSE06": {"p": 0.002}, "isotropic_a_MHz": {"HSE06": -3.31, "DD-PBE0": -3.31, "r²SCAN": -3.68, "PBEsol": -2.63}, "core's_part_of_a_in_HSE06_MHz": 0.22, "axial_b_MHz": {"HSE06": -0.54, "DD-PBE0": -0.54, "r²SCAN": -0.61, "PBEsol": -0.37}, "principal_values_in_HSE06_MHz": [-4.4, -2.79, -2.76], "axis_of_b_in_HSE06": "-0.52 0.53 0.68", "quadrupole_coupling_eQVzz/h_MHz": {"HSE06": -0.65, "DD-PBE0": -0.62, "r²SCAN": -0.51, "PBEsol": -0.47}, "η_in_HSE06": 0.48}, {"nucleus": "¹⁷⁷Hf", "count": 2, "place_Å": "3.79 -2.37 1.08", "from_the_nearest_atom_with_the_most_spin_Å": 3.91, "neighbours": "7 O at 2.02 to 2.25 Å", "spin_on_each_atom": {"HSE06": 0.001, "DD-PBE0": 0.001, "r²SCAN": 0.001, "PBEsol": 0.002}, "spin_in_its_sphere_in_HSE06": {"d": 0.001}, "isotropic_a_MHz": {"HSE06": 3.81, "DD-PBE0": 3.86, "r²SCAN": 3.83, "PBEsol": 4.57}, "axial_b_MHz": {"HSE06": 0.14, "DD-PBE0": 0.14, "r²SCAN": 0.13, "PBEsol": 0.17}, "principal_values_in_HSE06_MHz": [4.09, 3.73, 3.62], "axis_of_b_in_HSE06": "-0.59 0.70 0.41"}, {"nucleus": "¹⁷O", "count": 2, "place_Å": "2.03 1.74 0.82", "from_the_nearest_atom_with_the_most_spin_Å": 2.05, "neighbours": "3 Hf at 2.05 to 2.10 Å", "spin_on_each_atom": {"HSE06": 0.017, "DD-PBE0": 0.017, "r²SCAN": 0.017, "PBEsol": 0.018}, "spin_in_its_sphere_in_HSE06": {"p": -0.001}, "isotropic_a_MHz": {"HSE06": 2.19, "DD-PBE0": 2.06, "r²SCAN": 0.69, "PBEsol": 1.93}, "core's_part_of_a_in_HSE06_MHz": -0.09, "axial_b_MHz": {"HSE06": -1.56, "DD-PBE0": -1.56, "r²SCAN": -1.74, "PBEsol": -1.35}, "principal_values_in_HSE06_MHz": [4.06, 3.43, -0.92], "axis_of_b_in_HSE06": "0.39 0.61 0.69", "quadrupole_coupling_eQVzz/h_MHz": {"HSE06": -0.77, "DD-PBE0": -0.75, "r²SCAN": -0.71, "PBEsol": -0.63}, "η_in_HSE06": 0.68}], "agreement_between_methods": {"about": "Each is against HSE06. The overlap is 1 − Σ|s − s′|/Σ(|s| + |s′|) over all atoms, and is 1 where their spins are the same. The counts and the mean are over the shells above that have a principal value of 5 MHz or more in HSE06, and the mean is of the changes' sizes, in the principal value whose axis lies nearest to that of HSE06's largest. DD-PBE0 has nearly HSE06's share of exact exchange in this host, so their agreement is little test.", "DD-PBE0": {"overlap_of_the_atoms'_spins": 0.99, "shells_with_the_same_sign_of_a": "4 of 4", "same_strongest_shell": true, "mean_change_in_the_largest_principal_value_percent": 3}, "r²SCAN": {"overlap_of_the_atoms'_spins": 0.98, "shells_with_the_same_sign_of_a": "4 of 4", "same_strongest_shell": true, "mean_change_in_the_largest_principal_value_percent": 9}, "PBEsol": {"overlap_of_the_atoms'_spins": 0.92, "shells_with_the_same_sign_of_a": "4 of 4", "same_strongest_shell": true, "mean_change_in_the_largest_principal_value_percent": 22}}, "host_crystal": {"space_group": "P2_1/c", "primitive_cell_Å": ["5.1136 0.0000 -0.0068", "0.0000 5.1816 0.0000", "-0.8647 0.0000 5.2237"], "supercell_matrix": [[-1, 2, -1], [1, 2, 1], [2, -1, -1]], "nearest_image_Å": 12.4}, "run_times": ["a rough start in PBEsol or PBEsol+U, an HSE06 relaxation, and the couplings in HSE06 and then in the three other methods, in VASP (142 atoms): 6,151 s on 16 vCPUs (Intel Xeon)."]}